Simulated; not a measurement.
{"series": "Responses to fields and strains: Hf0.5Zr0.5O2 with 2n Gd on cation sites, n Ti on cation sites and n anion vacancies, in a cell of 32 formula units, stress-free", "what_changes": "the number n", "about": "These values are gathered from the members' own records, and the series may have further members that aren't given here. A pair of members is compared in the methods that have both. The methods disagree on it if two put it in opposite orders, each by more than any stated margin, and it's otherwise too close to tell if one is within that margin. Signs are counted likewise. A percentage is null where the mean size is within the margin. Agreement between methods doesn't show that they're right.", "quantities": [{"quantity": "the polar phase's mean static permittivity", "methods_and_checks": ["DFT, for one domain at 0 K, from structures that the learned potential PET-MAD proposed. Each functional has its own relaxations. Against measurements, the static permittivity of stress-free cells in r²SCAN+rVV10 had errors of −31 to +145% (8 values) in HfO2 and its alloys and −11 to +27% (6 values) in ZrO2 and its alloys."], "members": [{"member": "n = 0 (Hf16Zr16O64)", "r²SCAN+rVV10": 22.9, "r²SCAN": 23.6, "PBEsol": 24.2, "LDA": 22.7, "HSE06": 22.7}, {"member": "n = 1 (Zr15Hf14Gd2TiO63)", "r²SCAN+rVV10": 24.8, "r²SCAN": 25.9, "PBEsol": 26.2, "LDA": 24.6, "HSE06": 25.6}, {"member": "n = 2 (Hf13Zr13Gd4Ti2O62)", "note": "In every method the polar cell lies 25 to 26% of the way from the pure phase to the antipolar phase, so its piezoelectric constants can be far from an undistorted one's.", "r²SCAN+rVV10": 24.7, "r²SCAN": 25.5, "PBEsol": 26.2, "LDA": 24.9, "HSE06": 24.8}], "agreement": {"margin": 0.2, "all methods": {"on_each_member's_sign": {"agree": 3, "disagree": 0}, "on_each_pair's_order": {"agree": 2, "disagree": 1}}, "r²SCAN against r²SCAN+rVV10": {"on_each_member's_sign": {"agree": 3, "disagree": 0}, "on_each_pair's_order": {"agree": 2, "disagree": 0, "too_close_to_tell": 1}, "mean_difference": 0.867, "mean_absolute_difference_as_percent_of_the_mean_size": 3.6, "mean_absolute_difference_in_changes_between_members_as_percent_of_their_mean_size": 21.1}, "PBEsol against r²SCAN+rVV10": {"on_each_member's_sign": {"agree": 3, "disagree": 0}, "on_each_pair's_order": {"agree": 2, "disagree": 0, "too_close_to_tell": 1}, "mean_difference": 1.4, "mean_absolute_difference_as_percent_of_the_mean_size": 5.8, "mean_absolute_difference_in_changes_between_members_as_percent_of_their_mean_size": 10.5}, "LDA against r²SCAN+rVV10": {"on_each_member's_sign": {"agree": 3, "disagree": 0}, "on_each_pair's_order": {"agree": 2, "disagree": 0, "too_close_to_tell": 1}, "mean_difference": -0.0667, "mean_absolute_difference_as_percent_of_the_mean_size": 0.8, "mean_absolute_difference_in_changes_between_members_as_percent_of_their_mean_size": 21.1}, "HSE06 against r²SCAN+rVV10": {"on_each_member's_sign": {"agree": 3, "disagree": 0}, "on_each_pair's_order": {"agree": 2, "disagree": 0, "too_close_to_tell": 1}, "mean_difference": 0.233, "mean_absolute_difference_as_percent_of_the_mean_size": 1.5, "mean_absolute_difference_in_changes_between_members_as_percent_of_their_mean_size": 52.6}}}, {"quantity": "the polar phase's e33, in C/m²", "methods_and_checks": ["DFT, for one domain at 0 K, from structures that the learned potential PET-MAD proposed. Each functional has its own relaxations. Signs are for an axis along the polarisation, as counted from the fluorite structure. This quantity wasn't checked against measurements in HfO2 or ZrO2."], "members": [{"member": "n = 0 (Hf16Zr16O64)", "r²SCAN+rVV10": -1.52, "r²SCAN": -1.37, "PBEsol": -1.44, "LDA": -1.61, "HSE06": -1.35}, {"member": "n = 1 (Zr15Hf14Gd2TiO63)", "r²SCAN+rVV10": -1.22, "r²SCAN": -1.29, "PBEsol": -1.17, "LDA": -1.25, "HSE06": -1.9}, {"member": "n = 2 (Hf13Zr13Gd4Ti2O62)", "note": "In every method the polar cell lies 25 to 26% of the way from the pure phase to the antipolar phase, so its piezoelectric constants can be far from an undistorted one's.", "r²SCAN": -0.63, "PBEsol": -0.66, "LDA": -0.79, "HSE06": -0.59}]}, {"quantity": "the polar phase's d33 with its plane clamped, in pm/V", "methods_and_checks": ["DFT, for one domain at 0 K, from structures that the learned potential PET-MAD proposed. Each functional has its own relaxations. Signs are for an axis along the polarisation, as counted from the fluorite structure. This quantity wasn't checked against measurements in HfO2 or ZrO2."], "members": [{"member": "n = 0 (Hf16Zr16O64)", "r²SCAN+rVV10": -3.88, "r²SCAN": -3.48, "PBEsol": -3.82, "LDA": -4.16, "HSE06": -3.32}, {"member": "n = 1 (Zr15Hf14Gd2TiO63)", "note": "Its own record lists a doubt. The polar phase's softest strain has a modulus of 76 GPa in r²SCAN+rVV10, 66 GPa in r²SCAN, 71 GPa in PBEsol, 78 GPa in LDA and 36 GPa in HSE06, so the constants d that involve it are uncertain.", "r²SCAN+rVV10": -3.19, "r²SCAN": -3.42, "PBEsol": -3.17, "LDA": -3.26, "HSE06": -6.08}, {"member": "n = 2 (Hf13Zr13Gd4Ti2O62)", "note": "In every method the polar cell lies 25 to 26% of the way from the pure phase to the antipolar phase, so its piezoelectric constants can be far from an undistorted one's.", "r²SCAN": -1.66, "PBEsol": -1.81, "LDA": -2.05, "HSE06": -1.52}]}, {"quantity": "the tetragonal phase's mean static permittivity", "methods_and_checks": ["DFT, for one domain at 0 K, from structures that the learned potential PET-MAD proposed. Each functional has its own relaxations. Against measurements, the static permittivity of stress-free cells in r²SCAN+rVV10 had errors of −31 to +145% (8 values) in HfO2 and its alloys and −11 to +27% (6 values) in ZrO2 and its alloys."], "members": [{"member": "n = 0 (Hf16Zr16O64)", "r²SCAN+rVV10": 60.2, "r²SCAN": 77.3, "PBEsol": 63.4, "LDA": 46.2, "HSE06": 62.9}, {"member": "n = 1 (Zr15Hf14Gd2TiO63)", "r²SCAN+rVV10": 40.3, "r²SCAN": 47.0, "PBEsol": 42.5, "LDA": 35.8, "HSE06": 43.1}, {"member": "n = 2 (Hf13Zr13Gd4Ti2O62)", "note": "In every method the tetragonal cell has distorted with the cell's own period, and only 46 to 72% of the Hf and Zr that could have eight bonds keep them. That can halve its permittivity.", "r²SCAN+rVV10": 33.2, "r²SCAN": 32.6, "PBEsol": 34.0, "LDA": 42.2, "HSE06": 29.9}], "agreement": {"margin": 0.5, "all methods": {"on_each_member's_sign": {"agree": 3, "disagree": 0}, "on_each_pair's_order": {"agree": 2, "disagree": 1}}, "r²SCAN against r²SCAN+rVV10": {"on_each_member's_sign": {"agree": 3, "disagree": 0}, "on_each_pair's_order": {"agree": 3, "disagree": 0}, "mean_difference": 7.73, "mean_absolute_difference_as_percent_of_the_mean_size": 18.2, "mean_absolute_difference_in_changes_between_members_as_percent_of_their_mean_size": 65.6}, "PBEsol against r²SCAN+rVV10": {"on_each_member's_sign": {"agree": 3, "disagree": 0}, "on_each_pair's_order": {"agree": 3, "disagree": 0}, "mean_difference": 2.07, "mean_absolute_difference_as_percent_of_the_mean_size": 4.6, "mean_absolute_difference_in_changes_between_members_as_percent_of_their_mean_size": 8.9}, "LDA against r²SCAN+rVV10": {"on_each_member's_sign": {"agree": 3, "disagree": 0}, "on_each_pair's_order": {"agree": 2, "disagree": 1}, "mean_difference": -3.17, "mean_absolute_difference_as_percent_of_the_mean_size": 20.6, "mean_absolute_difference_in_changes_between_members_as_percent_of_their_mean_size": 85.2}, "HSE06 against r²SCAN+rVV10": {"on_each_member's_sign": {"agree": 3, "disagree": 0}, "on_each_pair's_order": {"agree": 3, "disagree": 0}, "mean_difference": 0.733, "mean_absolute_difference_as_percent_of_the_mean_size": 6.6, "mean_absolute_difference_in_changes_between_members_as_percent_of_their_mean_size": 22.6}}}, {"quantity": "the monoclinic phase's mean static permittivity", "methods_and_checks": ["DFT, for one domain at 0 K, from structures that the learned potential PET-MAD proposed. Each functional has its own relaxations. Against measurements, the static permittivity of stress-free cells in r²SCAN+rVV10 had errors of −31 to +145% (8 values) in HfO2 and its alloys and −11 to +27% (6 values) in ZrO2 and its alloys."], "members": [{"member": "n = 0 (Hf16Zr16O64)", "r²SCAN+rVV10": 18.5, "r²SCAN": 18.8, "PBEsol": 19.4, "LDA": 18.5, "HSE06": 18.1}, {"member": "n = 1 (Zr15Hf14Gd2TiO63)", "r²SCAN+rVV10": 18.8, "r²SCAN": 19.2, "PBEsol": 19.7, "LDA": 18.6, "HSE06": 18.5}, {"member": "n = 2 (Hf13Zr13Gd4Ti2O62)", "r²SCAN+rVV10": 19.9, "r²SCAN": 21.6, "PBEsol": 20.7, "LDA": 19.2, "HSE06": 19.3}], "agreement": {"margin": 0.2, "all methods": {"on_each_member's_sign": {"agree": 3, "disagree": 0}, "on_each_pair's_order": {"agree": 2, "disagree": 0, "too_close_to_tell": 1}}, "r²SCAN against r²SCAN+rVV10": {"on_each_member's_sign": {"agree": 3, "disagree": 0}, "on_each_pair's_order": {"agree": 3, "disagree": 0}, "mean_difference": 0.8, "mean_absolute_difference_as_percent_of_the_mean_size": 4.2, "mean_absolute_difference_in_changes_between_members_as_percent_of_their_mean_size": 100.0}, "PBEsol against r²SCAN+rVV10": {"on_each_member's_sign": {"agree": 3, "disagree": 0}, "on_each_pair's_order": {"agree": 3, "disagree": 0}, "mean_difference": 0.867, "mean_absolute_difference_as_percent_of_the_mean_size": 4.5, "mean_absolute_difference_in_changes_between_members_as_percent_of_their_mean_size": 7.1}, "LDA against r²SCAN+rVV10": {"on_each_member's_sign": {"agree": 3, "disagree": 0}, "on_each_pair's_order": {"agree": 2, "disagree": 0, "too_close_to_tell": 1}, "mean_difference": -0.3, "mean_absolute_difference_as_percent_of_the_mean_size": 1.6, "mean_absolute_difference_in_changes_between_members_as_percent_of_their_mean_size": 50.0}, "HSE06 against r²SCAN+rVV10": {"on_each_member's_sign": {"agree": 3, "disagree": 0}, "on_each_pair's_order": {"agree": 3, "disagree": 0}, "mean_difference": -0.433, "mean_absolute_difference_as_percent_of_the_mean_size": 2.3, "mean_absolute_difference_in_changes_between_members_as_percent_of_their_mean_size": 21.4}}}]}